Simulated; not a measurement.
{"formula": "CrNiAs", "space_group": "Pnma", "property": "Bader charges", "method": {"name": "r²SCAN, with Bader's analysis of the density", "program": "our DFT code", "known_error": "In our tests on over 100 crystals, our DFT code's and VASP's mean charges of an element differed by 0.01 e in the median, and by about 0.3 e at most, in perchlorates, where our DFT code's match a calculation with all the electrons."}, "notes": ["A Bader charge is not an oxidation state: in a salt it's usually smaller, and in an alloy it also counts how the atoms share the space.", "Our own script averages the atoms' charges, and gives any maximum of the density on a bond between two like atoms of a non-metal or metalloid to those atoms.", "Electrons between the atoms, as in an electride, count as an atom's unless the density has a maximum there.", "The remaining notes are on the crystal's structure and ground state.", "r²SCAN can give a metal moments that are too large, or that the real one lacks, and can choose the wrong order.", "r²SCAN's large moments on Cr made several metals' volumes over 5% too large in our tests."], "values": {"mean_charges_e": {"Cr": 0.94, "Ni": -0.08, "As": -0.86}, "mean_basin_volumes_Å3": {"Cr": 11.0, "Ni": 11.8, "As": 17.5}}, "structure": {"cell": {"a": 6.221, "b": 3.663, "c": 7.056}, "sites": [["Cr", "4c", 0.0341, 0.25, 0.1744], ["Ni", "4c", 0.1355, 0.25, 0.5618], ["As", "4c", 0.2558, 0.25, 0.8731]], "relaxed_in": "r²SCAN", "starting_structure": "a calculated one from the Open Quantum Materials Database"}, "ground_state": {"method": "r²SCAN", "program": "our DFT code", "energy_above_hull_meV_per_atom": 0, "magnetic_order": "ferromagnetic"}, "run_times": {"this_property": ["Our DFT code, r²SCAN single point with Bader charges (12 atoms, 540 k-points, spin-polarised): 68 s on 16 vCPUs (Intel Xeon)."]}}